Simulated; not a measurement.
{"formula": "Sr4GeP4", "space_group": "P4_2/nmc", "property": "large polarons", "method": {"name": "r²SCAN+rVV10, by Fröhlich's model and Feynman's solution of it, from the band masses, the Born charges and the vibrations at Γ, with the response to a field in r²SCAN", "program": "dft", "known_error": "In our tests on six simple semiconductors and halides, the electrons' coupling lay within 20% of the value that follows from measurements in five (listed by Devreese, arXiv:cond-mat/0004497) and was half of it in CuCl (whose measured phonon we took from memory), and holes, edges of d or f bands and compounds of Pb, Bi or Po weren't tested."}, "notes": ["Masses are in electron masses, at the polar phonons' energy from each band edge, and α is the Fröhlich coupling. The model leaves out short-range forces, which can trap a carrier whatever its α."], "caution": "Some of these results are doubtful; see the notes after them.", "structure": {"origin_choice": 2, "cell": {"a": 8.714, "c": 6.407}, "sites": [["Sr", "8g", 0.25, 0.0186, 0.5679], ["Ge", "2a", 0.75, 0.25, 0.75], ["P", "8g", 0.25, 0.5235, 0.0468]], "relaxed_in": "r²SCAN+rVV10", "starting_structure": "a calculated one from the Alexandria database"}, "values": {"electron_frohlich_coupling": 1.23, "electron_polaron_binding_meV": 41, "electron_polaron_mass_m_e": 0.94, "hole_frohlich_coupling": 1.42, "hole_polaron_binding_meV": 47, "hole_polaron_mass_m_e": 1.5, "mean_longitudinal_polar_phonon_meV": 32}, "ground_state": {"method": "r²SCAN+rVV10", "program": "dft", "energy_above_hull_meV_per_atom": 31, "magnetic_order": "none"}, "notes_on_the_results": {"notes": ["ε∞ is 7.78 and ε₀ is 15.7, and 1/ε∞ − 1/ε₀, as a mean over directions, is 0.0650. The longitudinal polar modes that screen most lie between 23 and 43 meV.", "Electrons, at Γ: the conductivity mass is 0.72, and α uses ⟨√m⟩² = 0.82. Summed over the polar modes, α is 1.23, and with a mean phonon of 33 meV the length √(ħ/2mω) is 11.9 Å. The polaron is bound by 40.7 meV, and its mass is 0.94. With the band's anisotropy, the coupling is taken to add to the polaron's mass as α = 1.45 would in a round band. By direction and band, the masses run from about 0.50 to 2.8 or more, so one mass stands for them only roughly.", "Holes, at Γ: the conductivity mass is 1.0, and α uses ⟨√m⟩² = 1.1, over 2 bands. Summed over the polar modes, α is 1.42, and with a mean phonon of 33 meV the length √(ħ/2mω) is 10.3 Å. The polaron is bound by 47.2 meV, and its mass is 1.5. With the band's anisotropy, the coupling is taken to add to the polaron's mass as α = 1.85 would in a round band. By direction and band, the masses run from about 0.28 to 4.5 or more, so one mass stands for them only roughly.", "With so narrow a calculated gap, ε∞ and a light band's mass can be far off, and the polarons' values with them.", "The remaining notes are on the crystal's structure and ground state.", "The crystal lies 31 meV per atom above another structure of this formula, one from the Materials Project in space group P-43n.", "At its size, the gap in r²SCAN+rVV10 is typically 20 to 40% too narrow, by our tests, and can be under half the real one."]}, "run_times": {"this_property": ["r²SCAN+rVV10 finite-difference Γ-point phonons with their ground state (18 atoms, 72 k-points): 94 s on 16 vCPUs (Intel Xeon).", "r²SCAN DFPT permittivity and Born charges with their ground state (18 atoms, 72 k-points, further k-points of its own for the field's response): 98 s on 16 vCPUs (Intel Xeon).", "r²SCAN+rVV10 single point with band energies (18 atoms, 54 k-points, bands at 49 k-points): 16 s on 16 vCPUs (Intel Xeon).", "r²SCAN+rVV10 single point with band energies, 2 runs (18 atoms, 54 k-points, bands at 7 k-points): 25 to 28 s each on 4 vCPUs (Intel Xeon).", "Together these used 59 vCPU-minutes."]}}